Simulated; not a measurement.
{"formula": "In2Sn5Bi2", "space_group": "C2/m", "property": "electric field gradients and quadrupole couplings", "method": {"name": "r²SCAN+rVV10", "program": "dft", "known_error": "In our tests on 74 crystals, 83 quadrupole couplings of various elements lay typically 10% from the measured ones, and within 25% four times in five, though small ones can be far off."}, "notes": ["The gradients are for atoms at rest. Vzz is the tensor's principal value of largest size. A coupling is the size of eQVzz/h, for the isotope's tabulated quadrupole moment Q (Stone, IAEA, INDC(NDS)-0833, 2021, and for Bi arXiv:2503.19488). A site's number counts its element's sites in the structure's order. The gradients are calculated with harder PAW data than usual, which can change the gradients at elements other than Bi by about a tenth.", "Spin–orbit coupling is left out, which can move the gradients at and beside In, Sn and Bi. In our tests it moved some heavy elements' by next to nothing, and Bi's in Bi₂Se₃ by over half."], "caution": "Some of these results are doubtful; see the notes after them.", "values": {"sites": {"In": {"Vzz_1e21_V_per_m2": -4.99, "asymmetry": 0.99, "isotope": "115In", "quadrupole_coupling_size_MHz": 93.2, "highest_NQR_line_MHz": 14.2}, "Sn1": {"Vzz_1e21_V_per_m2": -8.42, "asymmetry": 0.81}, "Sn2": {"Vzz_1e21_V_per_m2": 6.05, "asymmetry": 0.67}, "Sn3": {"Vzz_1e21_V_per_m2": -2.84, "asymmetry": 0.57}, "Bi": {"Vzz_1e21_V_per_m2": -6.35, "asymmetry": 0.38, "Vzz_axis": "at 21° to its shortest bond (to Sn)", "isotope": "209Bi", "quadrupole_coupling_size_MHz": 64.8, "highest_NQR_line_MHz": 10.7}}}, "structure": {"cell": {"a": 13.225, "b": 5.28, "c": 7.495, "beta": 105.62}, "sites": [["In", "4i", 0.2083, 0, 0.3261], ["Sn", "2a", 0, 0, 0], ["Sn", "4i", 0.1062, 0, 0.6535], ["Sn", "4i", 0.4296, 0, 0.6477], ["Bi", "4i", 0.3526, 0, 0.0512]], "relaxed_in": "r²SCAN+rVV10", "starting_structure": "a calculated one from the Alexandria database"}, "ground_state": {"method": "r²SCAN+rVV10", "program": "dft", "energy_above_hull_meV_per_atom": 162, "magnetic_order": "none"}, "notes_on_the_results": {"notes": ["At Bi, a coarser mesh of k-points changes the gradient by 8%.", "By Löwdin's projections, Bi's p orbital along the axis of Vzz holds 1.02 electrons, and the two across it 1.00 each on average. These counts move charge from anions to cations, so they compare only between sites with like neighbours, and to about 0.03 electron. In our tests an imbalance of under 0.2 electron followed the gradient poorly.", "At In, Sn1, Sn2 and Sn3, a coarser mesh of k-points may change the gradient by up to a quarter, or by 0.04 × 10²¹ V/m² where it is small.", "Where the asymmetry is near 1, Vzz's sign and axis say little.", "The remaining notes are on the crystal's structure and ground state.", "Started from a learned potential's guess instead, DFT relaxes the crystal into another form, with space group C2/m and 28.87 Å³ per atom, which is 31 meV per atom lower, and which the energy above the hull doesn't count."]}, "run_times": {"this_property": ["r²SCAN+rVV10 single point with electric field gradients, 2 runs (9 atoms, 800 eV cutoff): 67 s (768 k-points) and 2.3 min (1,944 k-points) on 16 vCPUs (AMD EPYC).", "r²SCAN+rVV10 single point (9 atoms, 392 k-points): 18 s on 16 vCPUs (AMD EPYC).", "Together these used 60 vCPU-minutes."]}}